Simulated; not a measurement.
{"formula": "TlNiCo3O8", "space_group": "C2/m", "property": "effective masses", "method": {"name": "r²SCAN+U without spin–orbit coupling or phonons, as the bare bands' conductivity masses, averaged over each edge's carriers at 300 K", "program": "The DFT code and BoltzTraP2 26.3.1"}, "notes": ["A carrier's mass is the harmonic mean over directions.", "The distance to the next band is the least at one k-point, among the states within 0.1 eV of the edge.", "The moments are held in their order, which a real crystal may have lost at 300 K. Another order, even of nearly the same energy, can halve or double a heavy mass.", "Values are capped at 50 mₑ. A heavier mass is only rough, and the interpolation's noise can make it far too light.", "These masses can depend strongly on the U, and with the same U two codes differed by a quarter in one of our tests. Real carriers in such a crystal may hop as small polarons, which are left out.", "The remaining notes are on the crystal's structure and ground state.", "In our tests on oxides, the gap in r²SCAN with a U missed measured ones by 0.5 eV on average, and was about as often too wide as too narrow.", "r²SCAN+U can choose the wrong magnetic order, or give one to a crystal that really has none.", "With a U, an order of the d orbitals can distort a crystal far more than it really does."], "caution": "Some of these results are doubtful; see the notes after them.", "values": {"electron_mass_mₑ": 0.97, "electron_masses_by_direction_mₑ": {"along b": 0.63, "at 3° from a": 0.74, "at 3° from the normal to the ab plane": 7.0}, "electron_density_of_states_mass_mₑ": 1.8, "effective_density_of_conduction_states_at_300_K_per_cm3": 6.2e+19, "distance_to_the_next_conduction_band_of_its_spin_eV": 1.14, "hole_mass_mₑ": 3.0, "hole_masses_by_direction_mₑ": {"along a": 1.5, "along b": 3.1, "normal to the ab plane": "over 50"}, "hole_density_of_states_mass_mₑ": 3.9, "effective_density_of_valence_states_at_300_K_per_cm3": 1.9e+20, "distance_to_the_next_valence_band_of_its_spin_eV": 0.02}, "structure": {"cell": {"a": 9.811, "b": 5.621, "c": 6.526, "beta": 122.82}, "sites": [["Tl", "2a", 0, 0, 0], ["Ni", "2d", 0, 0.5, 0.5], ["Co", "2c", 0, 0, 0.5], ["Co", "4f", 0.25, 0.25, 0.5], ["O", "4i", 0.2244, 0, 0.6713], ["O", "4i", 0.2463, 0, 0.3027], ["O", "8j", 0.0214, 0.2492, 0.3244]], "relaxed_in": "r²SCAN+U (U = 2.4 eV on Ni and 2.3 eV on Co)", "starting_structure": "a calculated one, made by putting other elements into a structure from the Materials Project or the Crystallography Open Database and relaxing it with the learned potential PET-OMat"}, "ground_state": {"method": "r²SCAN+U", "program": "dft", "energy_above_hull_meV_per_atom": 87, "magnetic_order": "antiferromagnetic"}, "notes_on_the_results": {"notes": ["Holes: 1.54 mₑ along a, 3.10 along b and 86 normal to the ab plane, with a harmonic mean of 3.05. Their density-of-states mass, with all bands and valleys, is 3.92 mₑ. At the edge's own wavevector, the next band of its spin lies 0.06 eV lower. Among the states within 0.1 eV of the edge, that vertical distance falls to about 0.02 eV.", "The gap of these bands, 0.19 eV, is well under HSE06's, 1.26, but HSE06 can overstate the gaps of such compounds, so either may be the nearer.", "The real crystal may be a metal, without these band edges.", "The magnetic cell is twice as large as the crystal's primitive cell. That folds the bands, so the next band can be the same one, brought from another wavevector.", "The remaining notes are on the crystal's structure and ground state.", "The crystal's relaxation began in space group R-3m with 13 atoms in the primitive cell, and didn't keep that symmetry."], "on_the_method": {"known_error": "We have no test on magnets or on bands as narrow as its holes', whose masses depend strongly on the functional and the U, and whose real carriers often hop as small polarons."}}, "run_times": {"this_property": ["r²SCAN+U single point with band energies, 6 runs (26 atoms, 144 k-points, spin-polarised): from 32 s (bands at 1 k-point) to 2.3 min (bands at 257 k-points) on 16 vCPUs, summing to 8.4 min.", "BoltzTraP2, band interpolation and Boltzmann transport (26 atoms, 14 bands, 569 irreducible k-points): 7 s on 4 vCPUs (AMD EPYC).", "Together these used 2.2 vCPU-hours."]}}